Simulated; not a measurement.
{"what": "The passage of one Ni atom through graphene with a single C vacancy whose 3 rim atoms are replaced by N.", "series": ["Metals through graphene with a single C vacancy whose 3 rim atoms are replaced by N (the metal changes)", "Ni through openings in graphene (the opening changes)"], "method": "Plane-wave PAW DFT in our DFT code, with a smooth cutoff about 510 eV, Gaussian smearing of 0.05 eV, a dipole correction and a search for lower electronic states at each minimum and top. Structures, and every value that names no other method, are from r²SCAN+rVV10 on a shifted 2×2 k-mesh, at its own lattice constant. The values of HSE06+rVV10, rev-vdW-DF2, RPBE are single points at those structures, and not their own minima or saddles. HSE06's rVV10 has our DFT code's own fitted damping. RPBE has no dispersion. Each value under energies includes the change that r²SCAN+rVV10 gave on a shifted 4×4 k-mesh. The periodic cell is neutral, with one guest, and the sheet free-standing, with no substrate, metal film or field. Energies are static, with no zero-point or thermal terms, and with collinear spin and no spin–orbit coupling.", "search": "The learned potential PET-MAD-S 1.6 proposed the structures: it dropped the atom on up to ten spots of each face (or of one, where they're alike) and put it at 16 random places in the sheet, all within 2.3 Å of the defect's middle, and relaxed 5 ways through, of which 2 had their minima relaxed in DFT. The minima and tops given here were then relaxed in r²SCAN+rVV10, with every atom free and the cell fixed, the tops by a climbing elastic band. The atom was also dropped into the widest channel in r²SCAN+rVV10 itself. The path is the lowest over all those hops, which may be joined through copies by symmetry. Hops that looked far lower than the highest weren't climbed. No path was tried on which the atom stays behind in place of one of the sheet's, so a lower route may exist.", "lab_check": "The barriers are unchecked, as we found no measured one for a metal's passage through a known opening. Against related measurements, mostly on supported sheets or bulk crystals, r²SCAN+rVV10 missed two of our marks. Taking a top under the free atom's energy plus 0.3 eV as passable, it gave 4 of 5 reported outcomes (3 of them inferred with DFT's help), but not the only one that was blocked, Au at bilayer silica. For K on graphene it gave a binding 46% (0.46 eV) stronger, and a height just over 7% lower, than those on graphite, against marks of 25% and 7%. It met our marks on 6 bond lengths in graphene's holes (1.2% off on average; 4 are EXAFS fits of N-doped carbon powders) and on adatoms' sites and magnetism (5 of 6 right, but not Co's site).", "known_errors": "The search can miss a lower path or minimum. A second one, with other random starts and twice the effort, moved 5 of 58 random cases' barriers by over 0.1 eV: one down by 0.4 eV (53%), and four up by 8 to 14%. Another learned potential led DFT to a barrier over 0.1 eV lower in 2 of 27 (by 4 to 5%), and to such a deeper minimum in 1 of 28 (by 7% of its binding). Cells about twice as large moved 10 barriers by 0.05 eV on average (1.5% of their mean, but 45% of the smallest), and their binding energies by up to 7%, though the cases that depend most on the k-mesh weren't among them. In 4 cases VASP, on the same structures, differed by up to 0.02 eV in the barrier (at most 8%) and up to 0.13 eV in the binding energy (29% of that one).", "definitions": "A minimum counts if the guest has pulled none of the sheet's atoms from its place and lies within 3.1 Å of the defect's axis, or else only where no other was found. A landing is the lowest such one that an atom dropped from that side relaxed into, which can lie within the sheet, or at which the proposed paths stopped at over 0.5 Å from the middle on that side, if the way from there has the same top. A barrier is the path's top over that landing, so it leaves out the energy to get away again afterwards. The binding energy is the free atom's and the empty sheet's, less that of the deepest minimum that counts, which needn't lie on the path. A height is over the sheet's middle plane, as that lies about the atom. The solid metal is fcc Ni.", "empty_sheet": {"cell": "N3C68", "unstrained_lattice_constant_A": 2.455, "faces_are_alike": true, "widest_straight_channel_radius_to_the_nuclei_A": 1.5, "buckling_A": 0.37, "cell_moment_muB": {"r²SCAN+rVV10": 1.0, "HSE06+rVV10": 1.0, "rev-vdW-DF2": 0.68, "RPBE": 0.87}, "work_function_of_the_upper_face_eV": 4.62, "about": "This is the lowest form that was found from starts near the plain cut. One whose atoms have hopped to other sites could be lower.", "largest_move_as_the_opening_relaxed_A": 0.21}, "free_atom_moment_muB": {"r²SCAN+rVV10": 2.0, "HSE06+rVV10": 2.0, "rev-vdW-DF2": 2.0, "RPBE": 2.0}, "outcome": "In r²SCAN+rVV10 the opening holds the atom 3.6 eV more tightly than the perfect sheet does, so getting away costs more than passing.", "energies": {"barrier_from_above_eV": {"r²SCAN+rVV10": 1.22, "HSE06+rVV10": 1.48, "rev-vdW-DF2": 0.99, "RPBE": 1.19}, "binding_energy_eV": {"r²SCAN+rVV10": 4.83, "HSE06+rVV10": 4.47, "rev-vdW-DF2": 4.52, "RPBE": 3.69}, "top_over_the_free_atom_eV": {"r²SCAN+rVV10": -3.6, "HSE06+rVV10": -3.0, "rev-vdW-DF2": -3.53, "RPBE": -2.5}, "deepest_minimum_over_the_solid_metal_eV": {"r²SCAN+rVV10": 0.02}, "top_over_the_solid_metal_eV": {"r²SCAN+rVV10": 1.24}, "deepest_minimum_over_an_adatom_on_the_perfect_sheet_eV": {"r²SCAN+rVV10": -3.63, "HSE06+rVV10": -3.9, "rev-vdW-DF2": -3.01, "RPBE": -2.93}, "top_over_an_adatom_on_the_perfect_sheet_eV": {"r²SCAN+rVV10": -2.41, "HSE06+rVV10": -2.43, "rev-vdW-DF2": -2.02, "RPBE": -1.74}}, "agreement": {"barrier_from_above": "The 4 functionals span 0.49 eV (40% of r²SCAN+rVV10's value), and agree on the sign.", "binding_energy": "The 4 functionals span 1.14 eV (24% of r²SCAN+rVV10's value), and agree on the sign.", "top_over_the_free_atom": "The 4 functionals span 1.10 eV (31% of r²SCAN+rVV10's value), and agree on the sign."}, "rates": {"about": "log₁₀ of the passages a second of an atom at the upper landing, by Arrhenius's law with an assumed, and not calculated, attempt frequency of 10¹³ per second. It leaves out getting away on the far side, and the atom's leaving by easier ways.", "at_100_C": {"r²SCAN+rVV10": -3.5, "HSE06+rVV10": -7.0, "rev-vdW-DF2": -0.4, "RPBE": -3.1, "spread_in_decades": 6.6}, "at_400_C": {"r²SCAN+rVV10": 3.9, "HSE06+rVV10": 1.9, "rev-vdW-DF2": 5.6, "RPBE": 4.1, "spread_in_decades": 3.7}}, "landing_from_above": {"height_A": 1.08, "nearest_neighbours_A": {"N": [1.82, 1.82, 1.82]}, "guest_hirshfeld_moment_muB": 1.52, "guest_bader_charge_e": 1.02, "largest_move_of_a_sheet_atom_A": 0.62, "cell_moment_muB": {"r²SCAN+rVV10": 1.99, "HSE06+rVV10": 2.0, "rev-vdW-DF2": 1.71, "RPBE": 1.79}, "work_function_of_the_upper_face_eV": 3.35}, "top_of_the_path": {"height_A": -0.0, "nearest_neighbours_A": {"N": [1.71, 1.71, 1.76]}, "guest_hirshfeld_moment_muB": 0.77, "guest_bader_charge_e": 0.83, "largest_move_of_a_sheet_atom_A": 0.85, "cell_moment_muB": {"r²SCAN+rVV10": 1.0, "HSE06+rVV10": 1.0, "rev-vdW-DF2": 1.0, "RPBE": 1.0}, "work_function_of_the_upper_face_eV": 4.18, "energy_of_bending_the_sheet_alone_eV": 1.42}, "path": {"about": "From above to below, in r²SCAN+rVV10, without the finer mesh. Energies count from the landing from above, and the images' include the smearing's entropy.", "steps": [{"minimum_eV": 0.0, "height_A": 1.08, "nearest_neighbours_A": {"N": [1.82, 1.82, 1.82]}}, {"hop": "climbed", "top_eV": 1.12, "images_height_A": [1.08, 1.01, -0.0, -0.89, -1.04, -1.08], "images_eV": [0.0, 0.19, 1.12, 0.39, 0.1, 0.0], "images_cell_moment_muB": [2.0, 1.9, 1.0, 1.7, 1.9, 2.0]}, {"minimum_eV": 0.0, "height_A": -1.08, "nearest_neighbours_A": {"N": [1.82, 1.82, 1.82]}}], "crosses_this_far_from_the_axis_A": 0.2, "higher_paths_tops_eV": [1.99]}, "structures": {"about": "Cartesian positions in Å, from r²SCAN+rVV10, of the guest and of 24 of the sheet's atoms about its way.", "cell": [[14.728, 0.0, 0.0], [-7.364, 12.755, 0.0], [0.0, 0.0, 14.0]], "empty": ["N 1.30 -0.75 -0.04", "C -1.17 2.14 -0.05", "N -0.01 1.50 -0.17", "C -1.22 3.56 -0.01", "C 1.27 -2.08 0.02", "C 2.47 -2.84 0.02", "C 2.44 -0.06 -0.05", "C 3.70 -0.72 -0.03", "C 1.16 2.13 -0.10", "C 2.41 1.39 -0.09", "C 0.00 4.27 -0.02", "C 1.22 3.56 -0.03", "C 3.70 -2.13 0.00", "C 3.64 2.10 -0.06", "C -3.69 -0.72 0.01", "C -3.69 -2.13 0.02", "C -2.47 -2.83 0.03", "C -2.44 -0.05 0.07", "N -1.30 -0.74 0.20", "C -3.65 2.10 0.01", "C -2.41 1.39 0.01", "C 0.00 -4.20 0.05", "C -1.26 -2.08 0.10", "C 0.00 -2.78 0.07"], "landing_from_above": ["Ni 0.01 0.01 1.35", "N 1.38 -0.79 0.46", "C -1.21 2.17 0.24", "N 0.00 1.58 0.44", "C -1.23 3.57 0.04", "C 1.28 -2.13 0.24", "C 2.47 -2.85 0.04", "C 2.49 -0.04 0.23", "C 3.71 -0.72 0.02", "C 1.21 2.17 0.23", "C 2.43 1.40 0.20", "C 0.00 4.27 -0.01", "C 1.23 3.57 0.03", "C 3.70 -2.13 -0.02", "C 3.66 2.11 0.06", "C -3.71 -0.72 0.05", "C -3.70 -2.13 0.00", "C -2.47 -2.85 0.05", "C -2.49 -0.04 0.25", "N -1.38 -0.79 0.48", "C -3.66 2.11 0.08", "C -2.43 1.40 0.23", "C 0.00 -4.23 0.07", "C -1.28 -2.13 0.25", "C 0.00 -2.80 0.22"], "top_of_the_path": ["Ni 0.00 -0.20 0.00", "N 1.46 -0.81 0.63", "C -1.20 2.16 -0.19", "N 0.00 1.56 -0.01", "C -1.23 3.56 -0.12", "C 1.30 -2.13 0.26", "C 2.50 -2.86 0.13", "C 2.55 -0.04 0.45", "C 3.76 -0.72 0.28", "C 1.20 2.16 0.18", "C 2.44 1.40 0.34", "C 0.00 4.26 0.00", "C 1.23 3.56 0.12", "C 3.72 -2.14 0.19", "C 3.67 2.12 0.26", "C -3.75 -0.72 -0.28", "C -3.72 -2.14 -0.19", "C -2.50 -2.86 -0.13", "C -2.55 -0.04 -0.45", "N -1.46 -0.81 -0.63", "C -3.67 2.12 -0.26", "C -2.44 1.40 -0.35", "C 0.00 -4.20 0.00", "C -1.30 -2.13 -0.25", "C 0.00 -2.76 0.00"]}, "run_times": ["relaxation with r²SCAN+rVV10 in our DFT code (2 atoms): 4 s on 8 vCPUs (AMD EPYC).", "starting structures, relaxed by the learned potential PET-MAD-S 1.6 (71 atoms): 63 s on 4 vCPUs (AMD EPYC).", "r²SCAN+rVV10 relaxations in our DFT code, with searches for lower electronic states, 9 runs (71 to 72 atoms): 146 to 316 s each on 16 vCPUs (AMD EPYC).", "a search for resting places and paths, by the learned potential PET-MAD-S 1.6 (72 atoms): 535 s on 8 vCPUs (AMD EPYC).", "r²SCAN+rVV10 climbing elastic band in our DFT code, with a search for lower electronic states at its top, 4 runs (72 atoms): 701 to 1,459 s each on 16 vCPUs (AMD EPYC, Intel Xeon).", "single points in our DFT code, with searches for lower electronic states, by r²SCAN+rVV10, rev-vdW-DF2, RPBE, 4 runs (1 to 72 atoms): 134 to 671 s each on 16 vCPUs (AMD EPYC).", "HSE06+rVV10 single point in our DFT code, started from r²SCAN+rVV10's, with searches for lower electronic states, 4 runs (1 to 72 atoms): 29 to 43 s each on one H200.", "single points in our DFT code, with searches for lower electronic states, by r²SCAN+rVV10 (71 atoms): 125 s on 16 vCPUs (AMD EPYC).", "r²SCAN+rVV10 relaxation of the solid metal in our DFT code (1 atoms): 9 s on 8 vCPUs (AMD EPYC)."]}